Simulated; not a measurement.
{"formula": "VO2", "space_group": "Imm2", "property": "orbital make-up of the electronic states", "method": {"name": "r²SCAN+U (U = 1 eV on V), with Löwdin's projections of the states", "program": "our DFT code", "known_error": "In our tests on eleven compounds of Cr to Ni, VASP's U, which acts on other orbitals than our DFT code's, gave the d states 1 to 9 points more of the valence edge, in one made the lowest empty state another band's, and moved the d states' centre up by up to 0.4 eV and the anion's p down by up to 0.6 in the five where those were compared, while another choice of orbitals often changes a share by 10 to 60% of itself."}, "notes": ["Our DFT code projects the states on free atoms' orbitals, made orthogonal by Löwdin's method, and our own script averages over energy, so counts and shares are approximate.", "A shell's centre is the mean energy of the middle 80% of its filled states, over all its element's atoms, and its marks are the means around their 10% and 90% points. Its count includes its share of the bonds, so a formally empty shell has one too.", "What a shell has below the lowest energy that is counted, as in the 2s bands of N, O and F, is left out, so its count can be short.", "Energies are from the valence-band top, and states are counted down to −12 eV. A shell may have gaps between its marks, so its centre is a mean and needn't be a level. Weight in a distant band can pull a mark far out, and the centre too.", "The U lowers the filled states of the shell that it acts on and raises the empty ones, so these figures depend on its size.", "The shares of the highest filled and the lowest empty state are means over any states that are degenerate with them. Those within 0.3 eV can differ, since a flatter band nearby can outweigh that state.", "The rest of the states lies in shells that aren't named, such as most elements' outer s, or in no orbital, as between the atoms. Most metals' empty p shells aren't projected on, so their neighbours' counts and shares take in part of that weight.", "The remaining notes are on the crystal's structure and ground state.", "r²SCAN+U can choose the wrong magnetic order, or give one to a crystal that really has none.", "A U can give moments to a compound with one d electron that really has none, as it does the metal SrVO₃, and VO₂, whose ions really pair.", "With a U, an order of the d orbitals can distort a crystal far more than it really does."], "caution": "The crystal's structure or ground state is in some doubt; see the notes after the results.", "values": {"filled_shells": {"V 3d": {"electrons_per_atom": 3.0, "centre_eV": -3.8, "lower_mark_eV": -6.4, "upper_mark_eV": -0.2}, "O 2p": {"electrons_per_atom": 4.8, "centre_eV": -4.35, "lower_mark_eV": -6.3, "upper_mark_eV": -2.4}}, "shares_within_0.3_eV_of_the_valence_band_top_percent": {"V 3d": 83, "O 2p": 16, "the rest": 2}, "shares_within_0.3_eV_of_the_conduction_band_bottom_percent": {"V 3d": 80, "O 2p": 17, "the rest": 3}, "shares_of_the_highest_filled_state_percent": {"V 3d": 76, "O 2p": 23, "the rest": 1}, "shares_of_the_lowest_empty_state_percent": {"V 3d": 90, "O 2p": 9, "the rest": 2}}, "structure": {"cell": {"a": 3.789, "b": 8.419, "c": 8.45}, "sites": [["V", "2a", 0, 0, 0], ["V", "2a", 0, 0, 0.4049], ["V", "4d", 0, 0.2954, 0.7015], ["O", "2b", 0, 0.5, 0.5465], ["O", "2b", 0, 0.5, 0.848], ["O", "4d", 0, 0.1523, 0.1945], ["O", "4d", 0, 0.1556, 0.5311], ["O", "4d", 0, 0.1598, 0.8472]], "relaxed_in": "r²SCAN+U (U = 1 eV on V)", "starting_structure": "a calculated one from the Materials Project"}, "ground_state": {"method": "r²SCAN+U", "program": "our DFT code", "energy_above_hull_meV_per_atom": 29, "magnetic_order": "antiferromagnetic"}, "notes_on_the_results": {"notes": ["The remaining notes are on the crystal's structure and ground state.", "The crystal's relaxation began in space group I4/mmm with 12 atoms in the primitive cell, and didn't keep that symmetry.", "The crystal lies 29 meV per atom above another structure of this formula, one from our own calculations in space group P2_1/c.", "Another structure of this formula, a measured one (COD 3000344) in space group P2_1/c, lies 20 meV per atom below the crystal.", "The electrons with a U may settle in several states, and this is the lowest that a search found in this cell."]}, "run_times": {"this_property": ["Our DFT code, r²SCAN+U single point with density of states (24 atoms, 5×5×5 k-mesh, 800-point k-mesh for the density of states, spin-polarised): 4.3 min on 16 vCPUs (AMD EPYC)."]}}